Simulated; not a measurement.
{"formula": "Ac2Pa2O7", "space_group": "Fd-3m", "property": "electric field gradients and quadrupole couplings", "method": {"name": "r²SCAN", "program": "dft", "known_error": "In our tests on 74 crystals, 83 quadrupole couplings of various elements lay typically 10% from the measured ones, and within 25% four times in five, though small ones can be far off."}, "notes": ["The gradients are for atoms at rest. Vzz is the tensor's principal value of largest size. A coupling is the size of eQVzz/h, for the isotope's tabulated quadrupole moment Q (Stone, IAEA, INDC(NDS)-0833, 2021). A site's number counts its element's sites in the structure's order.", "Spin–orbit coupling is left out, which can move the gradients at and beside Pa. In our tests it moved some heavy elements' by next to nothing, and Bi's in Bi₂Se₃ by over half.", "We haven't compared a gradient at Ac with measurement, so the known error doesn't cover it.", "The remaining notes are on the crystal's structure and ground state.", "Few compounds of Pa have been made, so a missing competing phase is likelier than usual.", "The ground state's two gaps alone don't show whether spin–orbit coupling has inverted the bands.", "Where empty 5f levels set the gap, that in r²SCAN can be far narrower than a hybrid functional's, and we haven't tested it against measurement.", "With spin–orbit coupling a gap in r²SCAN is usually too narrow, unless the bands are inverted, so it needn't be nearer the real one than the gap without."], "structure": {"origin_choice": 2, "cell": {"a": 11.33}, "sites": [["Ac", "16c", 0, 0, 0], ["Pa", "16d", 0.5, 0.5, 0.5], ["O", "8a", 0.125, 0.125, 0.125], ["O", "48f", 0.4054, 0.125, 0.125]], "relaxed_in": "r²SCAN", "starting_structure": "a calculated one from the Alexandria database"}, "values": {"sites": {"Ac": {"Vzz_1e21_V_per_m2": -27.2, "asymmetry": 0.0}, "Pa": {"Vzz_1e21_V_per_m2": null}, "O1": {"Vzz_1e21_V_per_m2": 0.0}, "O2": {"Vzz_1e21_V_per_m2": -0.58, "asymmetry": 0.59, "Vzz_axis": "along ⟨110⟩", "isotope": "17O", "quadrupole_coupling_size_MHz": 0.361, "highest_NQR_line_MHz": 0.102}}}, "ground_state": {"method": "r²SCAN", "program": "dft", "energy_above_hull_meV_per_atom": 0, "magnetic_order": "none"}, "notes_on_the_results": {"notes": ["In 10²¹ V/m², Vzz comes out as +42.1 (asymmetry 0.00) at Pa. That isn't given as a value, since the f shell may be partly filled, and this calculation can't be relied on for which of its orbitals are filled.", "By Löwdin's projections, O2's p orbital along the axis of Vzz holds 1.59 electrons, and the two across it 1.61 each on average. These counts move charge from anions to cations, so they compare only between sites with like neighbours, and to about 0.03 electron. In our tests an imbalance of under 0.2 electron followed the gradient poorly."]}, "run_times": {"this_property": ["r²SCAN single point with electric field gradients (22 atoms, 5×5×5 k-mesh): 46 s on 4 vCPUs (Intel Xeon).", "r²SCAN single point (22 atoms, 5×5×5 k-mesh): 48 s on 4 vCPUs (Intel Xeon).", "Together these used 6.3 vCPU-minutes."]}}